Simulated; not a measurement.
{"formula": "CePrBr5", "space_group": "P2_1/m", "property": "refractive index and optical absorption", "method": {"name": "r²SCAN+rVV10 by independent particles, moved to HSE06's gap, without excitons, local fields, phonons or spin–orbit coupling", "program": "our DFT code", "known_error": "We have no test on magnets or with 4f electrons held in the core, and in our tests on 54 other crystals with direct gaps over 1.2 eV, it missed the refractive index measured below the gap by 3% on average."}, "notes": ["Spin–orbit coupling, which is left out, splits a partly filled f shell, and may change the gap and this spectrum markedly.", "The onsets share the error of HSE06's gap. We have no test on such magnets, and in our tests on 44 magnetic insulators of 3d metals HSE06 missed the measured gap by 0.7 eV on average.", "Coordinates of k are in the reciprocal axes of the conventional cell.", "The remaining notes are on the crystal's structure and ground state.", "Pr is calculated as trivalent, with its 4f electrons held in the core, so their moment and levels are left out. Its PAW file is pslibrary's, regenerated with an added f projector that was set by agreement with VASP.", "r²SCAN leaves the 4f electron of trivalent Ce at the Fermi level, which can make an insulator a metal. A partly filled 4f shell has several states in r²SCAN, and a calculation can end in one that is up to 0.1 eV per atom above the lowest.", "Beside the open 4f shell of trivalent Ce, Eu or Yb, the gap in r²SCAN+rVV10 usually opens at the 4f levels, and was 4 to 8 times too narrow in our tests on five oxides.", "r²SCAN+rVV10 can choose the wrong magnetic order, or give one to a crystal that really has none."], "caution": "Some of these results are doubtful; see the notes after them.", "structure": {"cell": {"a": 7.771, "b": 4.22, "c": 13.369, "beta": 88.79}, "sites": [["Ce", "2e", 0.07, 0.25, 0.158], ["Pr", "2e", 0.5732, 0.25, 0.6613], ["Br", "2e", 0.1729, 0.25, 0.7687], ["Br", "2e", 0.1512, 0.25, 0.3807], ["Br", "2e", 0.4566, 0.25, 0.1774], ["Br", "2e", 0.6515, 0.25, 0.4315], ["Br", "2e", 0.8046, 0.25, 0.9885]], "relaxed_in": "r²SCAN+rVV10", "starting_structure": "a calculated one from the Alexandria database"}, "values": {"refractive_index_at_long_wavelengths": 2.31, "electronic_permittivity": 5.35, "refractive_index_at_589_nm": 2.05, "refractive_index_at_589_nm_by_polarisation": {"at 26° from a": 2.21, "along b": 1.95, "at 27° from c": 2.13}, "birefringence_at_long_wavelengths": 0.35, "birefringence_at_589_nm": 0.26, "abbe_number": null, "onset_of_direct_absorption_at_1_per_μm_eV": 1.32, "onset_above_band_gap_eV": 0.56, "onset_of_direct_absorption_at_10_per_μm_eV": 1.39, "direct_absorption_at_589_nm_per_μm": 17, "efficiency_of_an_ideal_solar_cell_0.5_μm_thick_by_direct_absorption_percent": 14.9}, "ground_state": {"method": "r²SCAN+rVV10", "program": "our DFT code", "energy_above_hull_meV_per_atom": 1, "magnetic_order_without_the_4f_moments_of_Pr": "ferromagnetic", "kind_of_order_is_decided_in_this_method": false}, "notes_on_the_results": {"notes": ["Every transition is moved up by 0.87 eV, which makes the least direct gap 1.26 eV, as in HSE06. The band gap in HSE06 is 0.76 eV, and without a phonon or the flip of a spin nothing is absorbed between the two.", "The transition across r²SCAN+rVV10's least direct gap, at the zone-boundary point k = (0.5, 0, 0.5), is forbidden or nearly so: its Kane energy 2|p|²/m is under 0.01 eV. No transition at that point up to 3.0 eV higher has a mean Kane energy of 1 eV.", "The polarisations' onsets lie close together: their spread, from where one reaches 1 per μm to where all do, is 0.07 eV.", "Up to 8 eV, the mean ε₂, smoothed by 0.1 eV, has peaks of 3.8 at 1.5 eV, 2.5 at 2.1 eV and 2.0 at 3.3 eV.", "Light of 589 nm lies above the direct gap, so the index there is the real part of a complex one, which we haven't tested and which can change fast with the wavelength. The mean index doesn't rise from 656 nm to 486, where it is 2.41 and 2.19, so it has no Abbe number.", "Sunlight (AM1.5G) offers 57.1 mA/cm² above the band gap of 0.76 eV, of which a film 500 nm thick on a mirror, with no reflection at its front, absorbs 34.8 by direct transitions. With only the radiative loss of a perfect absorber with that gap, a film's efficiency would be 14.9%. That is as uncertain as the absorption near the edge.", "The shift exceeds the gap that it corrects, so the strength of the absorption near the edge is uncertain. Where that absorption is strong, the index is uncertain too, even at long wavelengths. In a magnet one shift for all transitions is crude, and those within an ion's own shell, which colour many such crystals, are missing. The 4f electrons of Pr are held in the core, so every transition from or to them is missing, and the real crystal can absorb light below these onsets. r²SCAN+rVV10 misplaces the f levels of Ce, so the transitions from or to them are unreliable.", "The remaining notes are on the crystal's structure and ground state.", "The crystal's strongest bonds, judged by their lengths, formed layers before its relaxation, and now form a three-dimensional network.", "The magnetic order is undecided, since the states that were compared may fill their orbitals differently."]}, "run_times": {"this_property": ["Our DFT code, HSE06 single point with band energies (14 atoms, 18 k-points, bands at 10 k-points, spin-polarised): 7.0 min on 16 vCPUs (AMD EPYC).", "Our DFT code, PBEsol+U single point, 2 runs (14 atoms, 6 k-points, spin-polarised): 20 to 56 s each on 4 vCPUs (Intel Xeon).", "Our DFT code, PBEsol+U search for the lowest filling of the orbitals (14 atoms, 6 k-points, spin-polarised, light settings): 47 s on 4 vCPUs (Intel Xeon).", "Our DFT code, HSE06 single point with band energies, with its SCF unconverged, 2 runs (14 atoms, 18 k-points, bands at 10 k-points, spin-polarised): 1.9 to 3.7 min each on 16 vCPUs (Intel Xeon).", "Our DFT code, r²SCAN+rVV10 single point with independent-particle optics, 2 runs (14 atoms, 96 k-points, spin-polarised): 2.3 min (1 k-point for the optics, 53 empty bands) and 17 min (111 empty bands, k·p interpolation between the k-points) on 16 vCPUs (Intel Xeon).", "Together these used 8.5 vCPU-hours."]}}